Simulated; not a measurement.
{"formula": "LaBSe3", "space_group": "P2_1/c", "property": "electric field gradients and quadrupole couplings", "method": {"name": "r²SCAN", "program": "dft", "known_error": "In our tests on 74 crystals, 83 quadrupole couplings of various elements lay typically 10% from the measured ones, and within 25% four times in five, though small ones can be far off."}, "notes": ["The gradients are for atoms at rest. Vzz is the tensor's principal value of largest size. A coupling is the size of eQVzz/h, for the isotope's tabulated quadrupole moment Q (Stone, IAEA, INDC(NDS)-0833, 2021). A site's number counts its element's sites in the structure's order.", "The remaining notes are on the crystal's structure and ground state.", "The gap in r²SCAN is typically 20 to 30% too narrow, by our tests."], "structure": {"cell": {"a": 5.908, "b": 8.175, "c": 11.075, "beta": 115.64}, "sites": [["La", "4e", 0.1705, 0.1111, 0.2334], ["B", "4e", 0.1172, 0.5602, 0.0546], ["Se", "4e", 0.0205, 0.2037, 0.9432], ["Se", "4e", 0.3095, 0.023, 0.7495], ["Se", "4e", 0.3785, 0.6279, 0.9856]], "relaxed_in": "r²SCAN", "starting_structure": "a calculated one from the Alexandria database"}, "values": {"sites": {"La": {"Vzz_1e21_V_per_m2": 7.69, "asymmetry": 0.25, "isotope": "139La", "quadrupole_coupling_size_MHz": 38.3, "highest_NQR_line_MHz": 8.16}, "B": {"Vzz_1e21_V_per_m2": -1.96, "asymmetry": 0.21, "Vzz_axis": "towards a neighbouring B", "isotope": "11B", "quadrupole_coupling_size_MHz": 1.93, "highest_NQR_line_MHz": 0.97}, "Se1": {"Vzz_1e21_V_per_m2": 20.0, "asymmetry": 0.52}, "Se2": {"Vzz_1e21_V_per_m2": 17.9, "asymmetry": 0.34}, "Se3": {"Vzz_1e21_V_per_m2": 46.3, "asymmetry": 0.38}}}, "ground_state": {"method": "r²SCAN", "program": "dft", "energy_above_hull_meV_per_atom": 99, "magnetic_order": "none"}, "notes_on_the_results": {"notes": ["By Löwdin's projections, B's p orbital along the axis of Vzz holds 0.94 electrons, and the two across it 0.72 each on average. These counts move charge from anions to cations, so they compare only between sites with like neighbours, and to about 0.03 electron. In our tests such counts followed large changes of a gradient, but not always those of about 10%."]}, "run_times": {"this_property": ["r²SCAN single point with electric field gradients (20 atoms, 90 k-points): 16 s on 16 vCPUs (AMD EPYC).", "r²SCAN single point (20 atoms, 90 k-points): 33 s on 16 vCPUs (AMD EPYC).", "Together these used 13 vCPU-minutes."]}}